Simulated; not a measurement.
{"formula": "Cu12Al3Si", "space_group": "P4/mmm", "property": "plasma frequency and Fermi velocity", "method": {"name": "r²SCAN", "program": "The DFT code and BoltzTraP2 26.3.1", "known_error": "In our tests on 28 metals, its plasma frequencies missed the measured ones by 13% in the median and were mostly too high, most of all in the magnets Fe and FeSn, at 1.7 and 2.6 times the measured."}, "notes": ["BoltzTraP2 interpolated the bands from 4826 irreducible k-points. The sums over the Fermi surface are at 300 K, without spin–orbit coupling. The plasma frequency is Drude's, unscreened. All electrons are taken to have one mean free path λ, which isn't calculated. Correlations that make electrons heavier are left out."], "structure": {"cell": {"a": 3.631, "c": 14.506}, "sites": [["Cu", "1a", 0, 0, 0], ["Cu", "1b", 0, 0, 0.5], ["Cu", "2g", 0, 0, 0.2528], ["Cu", "4i", 0, 0.5, 0.1261], ["Cu", "4i", 0, 0.5, 0.3789], ["Al", "1c", 0.5, 0.5, 0], ["Al", "2h", 0.5, 0.5, 0.2516], ["Si", "1d", 0.5, 0.5, 0.5]], "relaxed_in": "r²SCAN", "starting_structure": "a calculated one from the Alexandria database"}, "values": {"plasma_frequency_eV": 7.7, "rms_fermi_velocity_1e5_m_per_s": 10.0, "resistivity_times_mean_free_path_1e-16_ohm_m2": 8.53, "lowest_plasma_frequency_eV": 7.39, "highest_plasma_frequency_eV": 7.85, "resistivity_times_mean_free_path_along_best_axis_1e-16_ohm_m2": 8.13, "resistivity_times_mean_free_path_along_worst_axis_1e-16_ohm_m2": 9.46}, "ground_state": {"method": "r²SCAN", "program": "dft", "energy_above_hull_meV_per_atom": 16, "magnetic_order": "none"}, "notes_on_the_results": {"notes": ["The plasma frequency is 7.85 eV in the ab plane and 7.39 along c, with a root mean square of 7.70. On their own k-mesh, these sums have 0.27 states per eV and atom at the Fermi level.", "The resistivity times λ is 8.13 × 10⁻¹⁶ Ω m² in the ab plane and 9.46 along c, with a harmonic mean of 8.53."]}, "run_times": {"this_property": ["r²SCAN single point with band energies, 21 runs (16 atoms, 256 k-points): from 13 s (bands at 112 k-points) to 1.8 min (bands at 585 k-points) on 16 vCPUs, summing to 12 min.", "BoltzTraP2, band interpolation and Boltzmann transport, 5 runs (16 atoms, 7 bands): from 11 s (56 irreducible k-points) to 35 s (1,755 irreducible k-points) on 4 vCPUs (AMD EPYC), summing to 91 s.", "BoltzTraP2, band interpolation and Boltzmann transport (16 atoms, 7 bands, 4,826 irreducible k-points): 1.9 min on 32 vCPUs (Intel Xeon).", "Together these used 4.3 vCPU-hours."]}}